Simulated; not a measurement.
{"property": "hyperfine couplings of a paramagnetic defect, as ESR and ENDOR would see them", "host": "4H-SiC", "formula": "SiC", "defect": "C on a site of Si next to Mg on a site of Si", "symbol": "C_Si–Mg_Si", "charge": 0, "spin_S": "1", "lies_on": "the hexagonal site of Si and the quasi-cubic site of Si", "method": "Every coupling is calculated by DFT, and not measured, in the plane-wave PAW program VASP 6.6.1 (a patched build), with the tensors as in Szász, Hornos, Marsman and Gali (Phys. Rev. B 88, 075202). Each is under its method's name: the screened hybrid HSE06; DD-PBE0, an unscreened hybrid with a share of 1/ε∞ = 0.151 of exact exchange (with ε∞ from r²SCAN in our DFT code); the meta-GGA r²SCAN; or the GGA PBEsol. With less exact exchange a trapped carrier tends to spread further. The cell has 160 sites, on r²SCAN's lattice from our DFT code, with the Γ point alone, a cutoff of 405 eV and the PAW files C, Mg_pv and Si_GW. The starting structure and the spin came from an earlier search over sites, shapes and spins, in r²SCAN and HSE06 in our DFT code. HSE06 relaxed it at that spin, aiming at forces under 0.05 eV/Å. Each method was then made self-consistent at that one structure and spin, from HSE06's orbitals. To show the one k-point's error, which is probably smaller in the hybrids, PBEsol was also run on a 2×2×2 Monkhorst–Pack mesh. The contact term includes VASP's perturbative term for the core's polarisation at C, which VASP finds with a GGA's potential in every method. It leaves out the frozen core's polarisation at Mg and Si. The calculation is scalar-relativistic, with no spin–orbit coupling, and so has no g shift and no orbital term. It has no vibrations either. Nuclear spins, moments and abundances are from EasySpin's table, after Stone (IAEA INDC(NDS)-0658 and 0650).", "lab_check": "For nuclei other than transition-metal guests' own, the method passed its check against 73 measured couplings of 45 centres: HSE06's median error in a coupling's size was 7%, with 65 within 30%. DD-PBE0's was 7%, r²SCAN's 10% and PBEsol's 19%. HSE06's median error in 16 measured quadrupole couplings' sizes was 8%, and 58 of 71 centres had the point group of their source's model. Signs weren't checked, and many of the measured values were read from abstracts or from others' tables. Another 8 measured centres have no finished calculation.", "known_error": "In tests in HSE06 on a few centres, the largest coupling of the atom with the most spin changed by up to 7% in a cell twice as large (5 centres, in SiC, AlN, Si₃N₄ and HfO₂), by up to 3% with a higher cutoff and finer grids (9 centres), and by under 1% when relaxed further (10). In the first two of those tests, weaker couplings changed by up to 11% and 6%. All of those were at the Γ point. For five more centres in smaller cells of InGaZnO₄, In₂O₃ and ZnO, three of them at a mean-value point, the higher cutoff and finer grids changed none by over 4%. In narrower gaps the spin reaches further, and the errors are larger: for Se⁺ in Si, in PBEsol, 512 sites on a mesh changed the nearest Si's coupling by about 20%, and a weaker one by over a factor of two. Each PAW file was tested on a few small radicals or free ions, against all-electron X2C in PySCF in the same functional, with the coupling's operator by our own code. Each isotope below has VASP's error in a for the worst test with s-like spin, and for the worst with pure p or d spin, whose a comes from polarisation alone, where there was such a test. Those errors are percentages of the all-electron HSE06 value, and a positive one lies on the side away from zero. With p or d spin, much of r²SCAN's and PBEsol's difference from HSE06 in a is this error in the core's treatment, so b and the atoms' spins compare the functionals more fairly. The field gradients weren't tested in that way. Quadrupole couplings of B, Zn, Ga, Ge and In may be somewhat off. Searching 61 defects again, with three times the random moves, found a lower state at 7 of their 183 stable charges (4%).", "definitions": "Couplings are for H = S·A·I, with the state's whole spin S, and include the sign of the isotope's magnetic moment. The isotropic part a is the contact term. The axial part b is half of the dipolar principal value of largest size, so an axial tensor has a + 2b along its axis and a − b across it. At g = 2, 28.0 MHz splits a line by 1 mT. Vzz is the electric field gradient's principal value of largest size, and η is |Vxx − Vyy|/|Vzz|. In the methods other than HSE06, b and Vzz are from the principal values whose axes lie nearest to HSE06's. An atom's spin is the net spin, in electrons, of all the space that is nearer to it than to any other atom, so a vacancy's is shared among its neighbours. The parts by angular momentum are those within its PAW sphere, which misses much of a diffuse orbital and can take in some of a neighbour's. Places are in Å from the defect's middle. They and the axes are in the Cartesian frame of the primitive cell below. A small v is a vacancy.", "notes": ["Another state, with Sz = 0, was relaxed too, and in HSE06 lies 0.01 eV above this one, which is too close to tell which is the ground state. That one has opposed spins, and so is a mixture of spin states, whose own energies usually lie further apart."], "structure_in_HSE06": {"in_words": "One C lies 0.58 Å from a 4-fold site of Si, with 3 C at 1.42 to 1.56 Å. One Mg lies on a 4-fold site of Si, with 4 C at 2.09 to 2.21 Å. Those two atoms are 3.16 Å apart.", "atoms_as_element_x_y_z_spin": ["C 0.96 0.54 -1.13 -0.02", "Mg -0.96 -0.54 1.13 0.05", "C 0.81 0.45 0.28 0.07", "C 0.56 1.87 -1.83 0.01", "C 1.92 -0.47 -1.83 0.01", "C -2.75 0.36 0.55 0.15", "C -1.04 -0.63 3.25 0.02", "C -1.06 -2.63 0.54 0.47", "C -1.28 -0.74 -1.97 0.73"]}, "spin_on_all_atoms_by_element": {"HSE06": {"C": 1.88, "Mg": 0.05, "Si": 0.07}, "DD-PBE0": {"C": 1.86, "Mg": 0.05, "Si": 0.09}, "r²SCAN": {"C": 1.89, "Mg": 0.05, "Si": 0.06}, "PBEsol": {"C": 1.81, "Mg": 0.05, "Si": 0.14}, "PBEsol on the mesh": {"C": 1.8, "Mg": 0.05, "Si": 0.14}}, "isotopes": {"²⁵Mg": {"I": "5/2", "γ/2π_MHz/T": -2.608, "Q_barn": 0.199, "natural_abundance_percent": 10.0, "tests_on_radicals": {"with s-like spin": {"all_electron_a_in_HSE06_MHz": -177, "VASP's_error_percent": {"HSE06": 0, "r²SCAN": -6, "PBEsol": 0}}, "VASP's_error_in_b_in_HSE06_percent": 1}}, "¹³C": {"I": "1/2", "γ/2π_MHz/T": 10.708, "natural_abundance_percent": 1.07, "tests_on_radicals": {"with s-like spin": {"all_electron_a_in_HSE06_MHz": 288, "VASP's_error_percent": {"HSE06": 1, "r²SCAN": 9, "PBEsol": 5}}, "with pure p spin": {"all_electron_a_in_HSE06_MHz": 83.2, "VASP's_error_percent": {"HSE06": 5, "r²SCAN": 40, "PBEsol": 19}}, "VASP's_error_in_b_in_HSE06_percent": 3}}, "²⁹Si": {"I": "1/2", "γ/2π_MHz/T": -8.465, "natural_abundance_percent": 4.6832, "tests_on_radicals": {"with s-like spin": {"all_electron_a_in_HSE06_MHz": -416, "VASP's_error_percent": {"HSE06": 1, "r²SCAN": -5, "PBEsol": 2}}, "with pure p spin": {"all_electron_a_in_HSE06_MHz": -145, "VASP's_error_percent": {"HSE06": 3, "r²SCAN": -15, "PBEsol": 8}}, "VASP's_error_in_b_in_HSE06_percent": -1}}}, "about_the_shells": "No symmetry was imposed on the runs. The approximate point group has those of the crystal's operations that keep the nearby atoms within 0.07 Å (0.2 Å in a flexible network, if its bonds match), and the main spins and their couplings within 15%, in HSE06 or on a mesh if one was run. Spins and tensors are averaged over it, since the supercell and its k-point often have less symmetry than the defect. Where they split like nuclei by more than that, the group found is too low. A shell is the nuclei of one element that lie about as far from the defect's middle and whose principal values match within about 5% of the largest, by symmetry or by chance. Its values are their mean, and its place, neighbours and axis are those of one of them. Only the defect's own atoms, those with the most spin and the most strongly coupled are given, and none that lies nearly as close to the defect's image in the next cell. The values are for one frozen structure, whose spin can be gathered on fewer atoms than ESR finds. A real centre that hops or tunnels between like distortions shows their average, and one on another of the host's sites may differ.", "approximate_point_group": "C1", "shells": [{"nucleus": "²⁵Mg", "count": 1, "role": "the defect's own", "place_Å": "-0.96 -0.54 1.13", "from_the_nearest_atom_with_the_most_spin_Å": 3.12, "neighbours": "4 C at 2.09 to 2.21 Å", "spin_on_each_atom": {"HSE06": 0.052, "DD-PBE0": 0.051, "r²SCAN": 0.051, "PBEsol": 0.048, "PBEsol on the mesh": 0.053}, "spin_in_its_sphere_in_HSE06": {"s": -0.004, "p": 0.017, "d": 0.007}, "isotropic_a_MHz": {"HSE06": 4.81, "DD-PBE0": 4.1, "r²SCAN": 2.89, "PBEsol": 1.81, "PBEsol on the mesh": 1.22}, "axial_b_MHz": {"HSE06": -1.5, "DD-PBE0": -1.42, "r²SCAN": -1.37, "PBEsol": -1.21, "PBEsol on the mesh": -1.05}, "principal_values_in_HSE06_MHz": [6.49, 6.13, 1.81], "axis_of_b_in_HSE06": "-0.31 0.92 0.22", "quadrupole_coupling_eQVzz/h_MHz": {"HSE06": -10.2, "DD-PBE0": -9.38, "r²SCAN": -8.88, "PBEsol": -7.9, "PBEsol on the mesh": -7.54}, "η_in_HSE06": 0.72}, {"nucleus": "¹³C", "count": 1, "role": "the defect's own", "place_Å": "0.96 0.54 -1.13", "from_the_nearest_atom_with_the_most_spin_Å": 2.72, "neighbours": "3 C at 1.42 to 1.56 Å", "spin_on_each_atom": {"HSE06": -0.019, "DD-PBE0": -0.014, "r²SCAN": -0.025, "PBEsol": 0.0, "PBEsol on the mesh": 0.001}, "spin_in_its_sphere_in_HSE06": {"p": -0.021}, "isotropic_a_MHz": {"HSE06": 2.81, "DD-PBE0": 3.44, "r²SCAN": 1.16, "PBEsol": 4.67, "PBEsol on the mesh": 4.43}, "core's_part_of_a_in_HSE06_MHz": 2.39, "axial_b_MHz": {"HSE06": -1.38, "DD-PBE0": -1.12, "r²SCAN": -1.74, "PBEsol": -0.43, "PBEsol on the mesh": -0.42}, "principal_values_in_HSE06_MHz": [4.41, 3.96, 0.05], "axis_of_b_in_HSE06": "0.85 0.49 0.20"}, {"nucleus": "¹³C", "count": 1, "role": "the one with the most spin in HSE06", "place_Å": "-1.28 -0.74 -1.97", "neighbours": "3 Si at 1.85 to 1.86 Å", "spin_on_each_atom": {"HSE06": 0.73, "DD-PBE0": 0.709, "r²SCAN": 0.726, "PBEsol": 0.643, "PBEsol on the mesh": 0.647}, "spin_in_its_sphere_in_HSE06": {"s": 0.026, "p": 0.368}, "isotropic_a_MHz": {"HSE06": 47.2, "DD-PBE0": 42.7, "r²SCAN": 73.9, "PBEsol": 35.7, "PBEsol on the mesh": 39.2}, "core's_part_of_a_in_HSE06_MHz": -37.6, "axial_b_MHz": {"HSE06": 30.0, "DD-PBE0": 29.3, "r²SCAN": 30.5, "PBEsol": 25.7, "PBEsol on the mesh": 26.0}, "principal_values_in_HSE06_MHz": [107, 19.7, 14.6], "axis_of_b_in_HSE06": "0.82 0.46 0.33"}, {"nucleus": "¹³C", "count": 1, "place_Å": "-1.06 -2.63 0.54", "from_the_nearest_atom_with_the_most_spin_Å": 3.15, "neighbours": "3 Si at 1.85 Å and 1 Mg at 2.17 Å", "spin_on_each_atom": {"HSE06": 0.468, "DD-PBE0": 0.417, "r²SCAN": 0.416, "PBEsol": 0.325, "PBEsol on the mesh": 0.333}, "spin_in_its_sphere_in_HSE06": {"s": 0.014, "p": 0.252}, "isotropic_a_MHz": {"HSE06": 21.3, "DD-PBE0": 16.8, "r²SCAN": 30.9, "PBEsol": 11.5, "PBEsol on the mesh": 11.6}, "core's_part_of_a_in_HSE06_MHz": -25.9, "axial_b_MHz": {"HSE06": 22.2, "DD-PBE0": 19.8, "r²SCAN": 20.2, "PBEsol": 15.1, "PBEsol on the mesh": 15.3}, "principal_values_in_HSE06_MHz": [65.6, -1.3, -0.51], "axis_of_b_in_HSE06": "-0.12 0.95 0.28"}, {"nucleus": "²⁹Si", "count": 1, "place_Å": "-1.08 -2.46 -1.31", "from_the_nearest_atom_with_the_most_spin_Å": 1.85, "neighbours": "4 C at 1.85 to 1.88 Å", "spin_on_each_atom": {"HSE06": 0.015, "DD-PBE0": 0.017, "r²SCAN": 0.01, "PBEsol": 0.022, "PBEsol on the mesh": 0.023}, "spin_in_its_sphere_in_HSE06": {"s": -0.006, "p": -0.015, "d": 0.022}, "isotropic_a_MHz": {"HSE06": 28.6, "DD-PBE0": 25.3, "r²SCAN": 27.5, "PBEsol": 18.8, "PBEsol on the mesh": 18.4}, "axial_b_MHz": {"HSE06": 0.53, "DD-PBE0": 0.42, "r²SCAN": 0.43, "PBEsol": 0.21, "PBEsol on the mesh": 0.29}, "principal_values_in_HSE06_MHz": [29.7, 28.4, 27.7], "axis_of_b_in_HSE06": "0.57 0.77 0.30"}, {"nucleus": "¹³C", "count": 1, "place_Å": "-2.75 0.36 0.55", "from_the_nearest_atom_with_the_most_spin_Å": 3.12, "neighbours": "3 Si at 1.82 to 1.83 Å and 1 Mg at 2.09 Å", "spin_on_each_atom": {"HSE06": 0.151, "DD-PBE0": 0.168, "r²SCAN": 0.163, "PBEsol": 0.17, "PBEsol on the mesh": 0.149}, "spin_in_its_sphere_in_HSE06": {"s": 0.005, "p": 0.086}, "isotropic_a_MHz": {"HSE06": 7.59, "DD-PBE0": 7.04, "r²SCAN": 11.5, "PBEsol": 5.83, "PBEsol on the mesh": 4.85}, "core's_part_of_a_in_HSE06_MHz": -8.88, "axial_b_MHz": {"HSE06": 7.5, "DD-PBE0": 8.23, "r²SCAN": 8.08, "PBEsol": 8.04, "PBEsol on the mesh": 6.9}, "principal_values_in_HSE06_MHz": [22.6, 0.52, -0.33], "axis_of_b_in_HSE06": "0.71 -0.68 0.20"}, {"nucleus": "²⁹Si", "count": 1, "place_Å": "-2.67 0.28 -1.27", "from_the_nearest_atom_with_the_most_spin_Å": 1.86, "neighbours": "4 C at 1.82 to 1.89 Å", "spin_on_each_atom": {"HSE06": 0.009, "DD-PBE0": 0.011, "r²SCAN": 0.006, "PBEsol": 0.017, "PBEsol on the mesh": 0.017}, "spin_in_its_sphere_in_HSE06": {"s": -0.005, "p": -0.011, "d": 0.015}, "isotropic_a_MHz": {"HSE06": 20.4, "DD-PBE0": 19.3, "r²SCAN": 21.3, "PBEsol": 15.7, "PBEsol on the mesh": 14.8}, "axial_b_MHz": {"HSE06": 0.36, "DD-PBE0": 0.31, "r²SCAN": 0.32, "PBEsol": 0.17, "PBEsol on the mesh": 0.21}, "principal_values_in_HSE06_MHz": [21.1, 20.2, 20.0], "axis_of_b_in_HSE06": "0.92 0.31 0.24"}, {"nucleus": "²⁹Si", "count": 1, "place_Å": "-1.08 -0.63 -3.81", "from_the_nearest_atom_with_the_most_spin_Å": 1.86, "neighbours": "4 C at 1.86 to 1.89 Å", "spin_on_each_atom": {"HSE06": 0.008, "DD-PBE0": 0.009, "r²SCAN": 0.004, "PBEsol": 0.012, "PBEsol on the mesh": 0.013}, "spin_in_its_sphere_in_HSE06": {"s": -0.004, "p": -0.009, "d": 0.011}, "isotropic_a_MHz": {"HSE06": 16.3, "DD-PBE0": 15.0, "r²SCAN": 16.5, "PBEsol": 12.4, "PBEsol on the mesh": 12.0}, "axial_b_MHz": {"HSE06": 0.38, "DD-PBE0": 0.31, "r²SCAN": 0.34, "PBEsol": 0.15, "PBEsol on the mesh": 0.14}, "principal_values_in_HSE06_MHz": [17.1, 16.0, 16.0], "axis_of_b_in_HSE06": "0.67 0.38 0.64"}], "zero_field_splitting": {"about": "It's for H = D(Sz² − S(S+1)/3) + E(Sx² − Sy²), and has only the electrons' magnetic dipole interaction, in one spin-polarised determinant. That leaves out spin–orbit coupling, which matters beside heavier atoms, or where two spins share one atom or a diatomic. It isn't corrected for spin contamination, which can change it by tens of per cent. A D or an E under about 150 MHz can be wholly the supercell's, and where E is near D/3, D's sign means little. Unless symmetry makes it zero, a small E beside a large D is rough, and is given only as a bound. It missed its check against 8 measured centres in diamond, SiC and h-BN: HSE06's median error in D's size was 42%, with 6 too large, and PBEsol's was 23%.", "D_MHz": {"HSE06": 1239, "DD-PBE0": 1174, "r²SCAN": 1418, "PBEsol": 1165}, "axis_in_HSE06": "-0.58 0.12 0.81"}, "agreement_between_methods": {"about": "Each is against HSE06. The overlap is 1 − Σ|s − s′|/Σ(|s| + |s′|) over all atoms, and is 1 where their spins are the same. The counts and the mean are over the shells above that have a principal value of 5 MHz or more in HSE06, and the mean is of the changes' sizes, in the principal value whose axis lies nearest to that of HSE06's largest.", "DD-PBE0": {"overlap_of_the_atoms'_spins": 0.96, "shells_with_the_same_sign_of_a": "7 of 7", "same_strongest_shell": true, "mean_change_in_the_largest_principal_value_percent": 9}, "r²SCAN": {"overlap_of_the_atoms'_spins": 0.96, "shells_with_the_same_sign_of_a": "7 of 7", "same_strongest_shell": true, "mean_change_in_the_largest_principal_value_percent": 14}, "PBEsol": {"overlap_of_the_atoms'_spins": 0.88, "shells_with_the_same_sign_of_a": "7 of 7", "same_strongest_shell": true, "mean_change_in_the_largest_principal_value_percent": 28}}, "host_crystal": {"space_group": "P6_3mc", "primitive_cell_Å": ["3.0779 0.0000 0.0000", "-1.5390 2.6655 0.0000", "0.0000 0.0000 10.0772"], "supercell_matrix": [[0, 4, 0], [2, -1, -1], [-5, -2, 0]], "nearest_image_Å": 12.3}, "run_times": ["a rough start in PBEsol or PBEsol+U, an HSE06 relaxation, and the couplings in HSE06 and then in the three other methods, and in PBEsol on a mesh, in VASP (160 atoms): 4,327 s on 16 vCPUs (AMD EPYC).", "a rough start in PBEsol or PBEsol+U and an HSE06 relaxation of the other state, in VASP (160 atoms): 1,826 s on 16 vCPUs (AMD EPYC)."]}